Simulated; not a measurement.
{"formula": "Ca2InGa2", "space_group": "C2/m", "property": "electric field gradients and quadrupole couplings", "method": {"name": "r²SCAN", "program": "dft", "known_error": "In our tests on 74 crystals, 83 quadrupole couplings of various elements lay typically 10% from the measured ones, and within 25% four times in five, though small ones can be far off."}, "notes": ["The gradients are for atoms at rest. Vzz is the tensor's principal value of largest size. A coupling is the size of eQVzz/h, for the isotope's tabulated quadrupole moment Q (Stone, IAEA, INDC(NDS)-0833, 2021). A site's number counts its element's sites in the structure's order.", "Spin–orbit coupling is left out, which can move the gradients at and beside In. In our tests it moved some heavy elements' by next to nothing, and Bi's in Bi₂Se₃ by over half."], "caution": "Some of these results are doubtful; see the notes after them.", "structure": {"cell": {"a": 11.245, "b": 4.56, "c": 11.005, "beta": 117.96}, "sites": [["Ca", "4i", 0.0018, 0, 0.3221], ["Ca", "4i", 0.1852, 0, 0.1017], ["In", "4i", 0.2809, 0, 0.6529], ["Ga", "4i", 0.3708, 0, 0.4449], ["Ga", "4i", 0.4749, 0, 0.104]], "relaxed_in": "r²SCAN", "starting_structure": "a calculated one from the Alexandria database"}, "values": {"sites": {"Ca1": {"Vzz_1e21_V_per_m2": 1.65, "asymmetry": 0.14, "isotope": "43Ca", "quadrupole_coupling_size_MHz": 1.63, "highest_NQR_line_MHz": 0.349}, "Ca2": {"Vzz_1e21_V_per_m2": -0.98, "asymmetry": 0.56, "isotope": "43Ca", "quadrupole_coupling_size_MHz": 0.965, "highest_NQR_line_MHz": 0.2}, "In": {"Vzz_1e21_V_per_m2": 5.12, "asymmetry": 0.76, "isotope": "115In", "quadrupole_coupling_size_MHz": 95.5, "highest_NQR_line_MHz": 15.1}, "Ga1": {"Vzz_1e21_V_per_m2": 2.68, "asymmetry": 0.06, "Vzz_axis": "at 49° to its shortest bond (to Ga)", "isotope": "69Ga", "quadrupole_coupling_size_MHz": 11.1, "highest_NQR_line_MHz": 5.55}, "Ga2": {"Vzz_1e21_V_per_m2": 4.73, "asymmetry": 0.53, "Vzz_axis": "towards a neighbouring In", "isotope": "69Ga", "quadrupole_coupling_size_MHz": 19.5, "highest_NQR_line_MHz": 10.2}}}, "ground_state": {"method": "r²SCAN", "program": "dft", "energy_above_hull_meV_per_atom": 47, "magnetic_order": "none"}, "notes_on_the_results": {"notes": ["By Löwdin's projections, Ga1's p orbital along the axis of Vzz holds 0.74 electrons, and the two across it 0.82 each on average; Ga2's p orbital along the axis of Vzz holds 0.75 electrons, and the two across it 0.92 each on average. These counts move charge from anions to cations, so they compare only between sites with like neighbours, and to about 0.03 electron. In our tests an imbalance of under 0.2 electron followed the gradient poorly.", "At Ca1, Ca2 and In, a coarser mesh of k-points may change the gradient by up to a quarter, or by 0.04 × 10²¹ V/m² where it is small."]}, "run_times": {"this_property": ["r²SCAN single point with electric field gradients, 2 runs (10 atoms): 27 s (960 k-points) and 45 s (1,620 k-points) on 16 vCPUs (AMD EPYC).", "r²SCAN single point (10 atoms, 450 k-points): 22 s on 16 vCPUs (AMD EPYC).", "Together these used 25 vCPU-minutes."]}}